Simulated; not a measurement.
{"formula": "Cs3Ac3PuO8", "space_group": "R-3m", "property": "magnetic ground state among collinear orders", "method": {"name": "r²SCAN", "program": "dft", "known_error": "On compounds of Ce, Yb and the actinides in our tests, it told rightly whether a magnet has a net moment or is an antiferromagnet in 29 of 41, and gave moments to 30 of 43 that have no magnetic order."}, "notes": ["The moments are spins alone, and a site's is that within a sphere whose radius is about 0.4 of its atom's shortest bond.", "The values with spin–orbit coupling rest on a further run, with no atom moved and the spins started along c. All the others leave it out. A small change in an actinide's spin doesn't show that the coupling matters little.", "A partly filled 5f shell has several states in r²SCAN, and a calculation can end in one that is up to 0.1 eV per atom above the lowest, with another gap and another ranking of the magnetic orders.", "The moments on plutonium are the spins alone, without the orbital moment, which opposes the spin and is usually as large or larger. The real moments on plutonium, and their order, may be quite different, or they may vanish.", "The fillings of the 5f orbitals in these states weren't compared, so some of the difference between them may not be a coupling of the spins.", "r²SCAN puts the filled 5f levels of plutonium too high and the empty ones too low, so the real gap may be much wider than r²SCAN's, as it was by 1.5 to 2 eV in our tests of three dioxides."], "caution": "Some of these results are doubtful; see the notes after them.", "structure": {"cell": {"a": 7.614, "c": 20.942}, "sites": [["Cs", "9d", 0.5, 0, 0.5], ["Ac", "9e", 0.5, 0, 0], ["Pu", "3a", 0, 0, 0], ["O", "6c", 0, 0, 0.2761], ["O", "18h", 0.1508, 0.8492, 0.0531]], "relaxed_in": "r²SCAN", "starting_structure": "a calculated one from the Alexandria database"}, "values": {"magnetic_order": "antiferromagnetic", "kind_of_order_is_decided_in_this_method": true, "net_moment_μB_per_formula_unit": 0.0, "site_moments_μB": {"Pu": [3.59, -3.59]}, "with_spin_orbit": {"sizes_of_spin_moments_μB": {"Pu": 3.4}}, "without_it_on_the_same_k_points": {"sizes_of_spin_moments_μB": {"Pu": 3.59}}, "list_of_orders": [{"order": "the ground state's order (spins opposed in 2/3 of the Pu–Pu pairs at 7.62 Å and 1/3 at 8.24 Å)", "energy_meV_per_magnetic_atom": -25}, {"order": "spins opposed in 2/3 of the Pu–Pu pairs at 7.62 Å and 2/3 at 8.24 Å", "energy_meV_per_magnetic_atom": -25}, {"order": "spins opposed in none of the Pu–Pu pairs at 7.62 Å and all at 8.24 Å", "energy_meV_per_magnetic_atom": 0.0}, {"order": "parallel spins", "energy_meV_per_magnetic_atom": 0}]}, "ground_state": {"method": "r²SCAN", "program": "dft", "energy_above_hull_meV_per_atom": 29}, "notes_on_the_results": {"notes": ["By their coarse meshes of k-points, the list's energies can be several meV off.", "Spins are opposed in 2/3 of the Pu–Pu pairs at 7.61 Å and in 1/3 at 8.25 Å. The spins form alternating (101) layers, 6.3 Å apart. With its spins parallel, the net moment is 4.00 μB per formula unit, which counts the spin outside the spheres too.", "This is the lowest state found from four collinear starts. The list's distances and energies, per Pu, are from rougher runs with fewer k-points, on the structure relaxed from parallel spins. With the two compared states relaxed and with the full k-points, this state lies 30 meV per Pu below parallel spins.", "In its magnetic order, a distortion shifts atoms by up to 0.01 Å, which is averaged out in the structure that is given."]}}